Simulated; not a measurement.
{"formula": "Ca2AgBi", "space_group": "P4/mmm", "property": "relaxed structure and formation energy", "method": {"name": "r²SCAN+rVV10", "program": "dft"}, "notes": ["A learned potential took the relaxation's first steps, and DFT finished it. No distortion of lower symmetry was looked for, except any that an order of spins or orbitals brings, so the crystal may be unstable against one.", "The values with spin–orbit coupling rest on a further run, with no atom moved. All the others leave it out.", "The hull is built from a list of measured and predicted phases of these elements, in the same method. Most of those were relaxed by a learned potential and then loosely by DFT, which in a few left the potential's cell as it was.", "In our tests the cohesive energies of 22 transition metals missed by 0.4 eV per atom on average, and a compound carries its elements' errors in proportion.", "Without spin–orbit coupling, which lowers free atoms of Tl, Pb, Bi and Po, the cohesive energy is too high.", "The states at the Fermi level are averaged over about 0.1 eV.", "The formation energy is relative to fcc Ca, fcc Ag and rhombohedral Bi."], "structure": {"cell": {"a": 5.179, "c": 4.054}, "sites": [["Ca", "2e", 0, 0.5, 0.5], ["Ag", "1a", 0, 0, 0], ["Bi", "1c", 0.5, 0.5, 0]], "relaxed_in": "r²SCAN+rVV10", "before_relaxation": {"source": "a calculated one from the Alexandria database", "space_group": "P4/mmm", "cell": {"a": 5.311, "c": 4.012}, "sites": [["Ca", "2e", 0, 0.5, 0.5], ["Ag", "1a", 0, 0, 0], ["Bi", "1c", 0.5, 0.5, 0]]}}, "values": {"formation_energy_eV_per_atom": -0.642, "energy_above_hull_meV_per_atom": 128, "cohesive_energy_eV_per_atom": 3.18, "band_gap_eV": 0.0, "states_at_fermi_level_per_eV_per_atom": 0.27, "unenhanced_sommerfeld_coefficient_mJ_per_K2_per_mol_of_atoms": 0.64, "density_g_per_cm3": 6.06, "volume_Å3_per_atom": 27.18, "magnetic_order": "none", "formation_energy_with_spin_orbit_eV_per_atom": -0.634, "band_gap_with_spin_orbit_eV": 0.0, "states_at_fermi_level_with_spin_orbit_per_eV_per_atom": 0.3, "dimensions_of_bonding": 3, "is_polar": false, "nearest_neighbours_Å": {"Ca–Ag": 3.29, "Ca–Bi": 3.29}, "neighbours": {"Ca": "4 Ag at 3.29 Å, 4 Bi at 3.29 Å and 4 Ca at 3.66 Å", "Ag": "8 Ca at 3.29 Å and 4 Bi at 3.66 Å", "Bi": "8 Ca at 3.29 Å and 4 Ag at 3.66 Å"}, "lowest_mixture_of_other_formulas": [{"formula": "Ca5Bi3", "space_group": "Pnma", "share_of_atoms": 0.667, "formation_energy_eV_per_atom": -1.048, "structure_is_from": "the Materials Project"}, {"formula": "Ca2Ag7", "space_group": "Cmcm", "share_of_atoms": 0.25, "formation_energy_eV_per_atom": -0.203, "structure_is_from": "the Materials Project"}, {"formula": "CaAg2", "space_group": "Imma", "share_of_atoms": 0.083, "formation_energy_eV_per_atom": -0.254, "structure_is_from": "the Materials Project"}], "energy_above_that_mixture_meV_per_atom": 128}, "notes_on_the_results": {"notes": ["Another structure of this formula, one from the Materials Project in space group Fm-3m, lies 34 meV per atom below the crystal. That structure has a formation energy of −0.677 eV per atom and 27.3 Å³ per atom, and is listed with 4 atoms in its primitive cell. On its own mesh of k-points, that structure's gap is 0.3 eV in r²SCAN+rVV10 (a full calculation, which looks between those k-points, may find it up to 1 eV narrower, or closed).", "No moments survive from a start with parallel spins.", "Its electrons could fill whole bands, but these overlap the next by at least 1.42 eV."], "on_the_method": {"known_error": "On compounds with a large volume per atom in our tests, it missed measured formation enthalpies by 0.06 eV per atom and volumes by 1.7% on average. Its competing phases and elements may have used any of our builds. Put on one zero, their energies agreed within 0.13 meV per atom in nine of ten, but about one magnetic run in fifty ended in another state."}}, "run_times": {"relaxation_and_ground_state": ["The learned potential PET-MAD, first guess at the structure, which DFT may not use (4 atoms): 16 s on 4 vCPUs (AMD EPYC).", "r²SCAN+rVV10 single point, 3 runs (4 atoms): from 5 s (300 k-points, light settings) to 8 s (300 k-points, spin-polarised, light settings) on 4 vCPUs (AMD EPYC), summing to 20 s.", "r²SCAN+rVV10 relaxation (4 atoms, 350 k-points, 6 steps): 16 s on 4 vCPUs (AMD EPYC).", "r²SCAN+rVV10 relaxation (4 atoms, 1,944 k-points, 5 steps): 13 s on 16 vCPUs (AMD EPYC).", "r²SCAN+rVV10 single point with band energies (4 atoms, 384 k-points, bands at 198 k-points): 10 s on 4 vCPUs (AMD EPYC).", "r²SCAN+rVV10 single point with density of states (4 atoms, 1,372 k-points): 15 s on 4 vCPUs (AMD EPYC).", "r²SCAN+rVV10+SOC single point with density of states (4 atoms, 1,372 k-points): 21 s on 16 vCPUs (AMD EPYC).", "Together these used 14 vCPU-minutes."]}}